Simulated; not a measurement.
{"formula": "Y4AsS3", "space_group": "Pm-3m", "property": "electric field gradients and quadrupole couplings", "method": {"name": "r²SCAN", "program": "dft", "known_error": "In our tests on 74 crystals, 83 quadrupole couplings of various elements lay typically 10% from the measured ones, and within 25% four times in five, though small ones can be far off."}, "notes": ["The gradients are for atoms at rest. Vzz is the tensor's principal value of largest size. A coupling is the size of eQVzz/h, for the isotope's tabulated quadrupole moment Q (Stone, IAEA, INDC(NDS)-0833, 2021). A site's number counts its element's sites in the structure's order."], "caution": "Some of these results are doubtful; see the notes after them.", "structure": {"cell": {"a": 5.607}, "sites": [["Y", "1a", 0, 0, 0], ["Y", "3c", 0, 0.5, 0.5], ["As", "1b", 0.5, 0.5, 0.5], ["S", "3d", 0.5, 0, 0]], "relaxed_in": "r²SCAN", "starting_structure": "a calculated one from the Alexandria database"}, "values": {"sites": {"Y1": {"Vzz_1e21_V_per_m2": 0.0}, "Y2": {"Vzz_1e21_V_per_m2": -6.36, "asymmetry": 0.0}, "As": {"Vzz_1e21_V_per_m2": 0.0}, "S": {"Vzz_1e21_V_per_m2": 0.62, "asymmetry": 0.0, "Vzz_axis": "along ⟨100⟩ (towards a neighbouring Y)", "isotope": "33S", "quadrupole_coupling_size_MHz": 1.03, "highest_NQR_line_MHz": 0.517}}}, "ground_state": {"method": "r²SCAN", "program": "dft", "energy_above_hull_meV_per_atom": 0, "magnetic_order": "none"}, "notes_on_the_results": {"notes": ["Among the atoms of S, Vzz lies along 3 different directions.", "By Löwdin's projections, S's p orbital along the axis of Vzz holds 1.58 electrons, and the two across it 1.59 each on average. These counts move charge from anions to cations, so they compare only between sites with like neighbours, and to about 0.03 electron. In our tests an imbalance of under 0.2 electron followed the gradient poorly.", "At Y2, a coarser mesh of k-points may change the gradient by up to a quarter, or by 0.04 × 10²¹ V/m² where it is small."]}, "run_times": {"this_property": ["r²SCAN single point with electric field gradients, 2 runs (8 atoms): 19 s (1,024 k-points) and 29 s (2,916 k-points) on 4 vCPUs (Intel Xeon).", "r²SCAN single point (8 atoms, 500 k-points): 15 s on 4 vCPUs (Intel Xeon).", "Together these used 4.2 vCPU-minutes."]}}